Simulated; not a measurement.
{"formula": "Rb2Au2PaTe4", "space_group": "C2/m", "property": "Bader charges", "method": {"name": "r²SCAN+rVV10, with Bader's analysis of the density", "program": "our DFT code", "known_error": "In our tests on over 100 crystals, our DFT code's and VASP's mean charges of an element differed by 0.01 e in the median, and by about 0.3 e at most, in perchlorates, where our DFT code's match a calculation with all the electrons."}, "notes": ["Sites are numbered by element in the order of the structure's list, and are given only where an element's atoms differ by 0.05 e or more.", "A Bader charge is not an oxidation state: in a salt it's usually smaller, and in an alloy it also counts how the atoms share the space.", "Our own script averages the atoms' charges, and gives any maximum of the density on a bond between two like atoms of a non-metal or metalloid to those atoms.", "The values leave out spin–orbit coupling.", "The remaining notes are on the crystal's structure and ground state.", "Few compounds of Pa have been made, so a missing competing phase is likelier than usual.", "A partly filled 5f shell has several states in r²SCAN, and a calculation can end in one that is up to 0.1 eV per atom above the lowest, with another gap and another ranking of the magnetic orders.", "Spin–orbit coupling, which is left out, splits the 5f bands of protactinium, and may change the band gap markedly.", "With moments on an open 5f shell, the gap in r²SCAN+rVV10 was typically one to two thirds of HSE06's in our tests, both without spin–orbit coupling, which may narrow them.", "r²SCAN+rVV10 can choose the wrong magnetic order, or give one to a crystal that really has none."], "caution": "The crystal's structure or ground state is in some doubt; see the notes after the results.", "values": {"mean_charges_e": {"Rb": 0.8, "Au": -0.5, "Pa": 1.91, "Te": -0.63}, "charges_of_unlike_sites_e": {"Te1": -0.47, "Te2": -0.78}, "mean_basin_volumes_Å3": {"Rb": 29.0, "Au": 28.9, "Pa": 22.2, "Te": 42.9}}, "structure": {"cell": {"a": 17.81, "b": 4.586, "c": 8.172, "beta": 112.03}, "sites": [["Rb", "4i", 0.1422, 0, 0.5966], ["Au", "4i", 0.3682, 0, 0.78], ["Pa", "2a", 0, 0, 0], ["Te", "4i", 0.1936, 0, 0.1526], ["Te", "4i", 0.4841, 0, 0.2472]], "relaxed_in": "r²SCAN+rVV10", "starting_structure": "a calculated one from the Alexandria database"}, "ground_state": {"method": "r²SCAN+rVV10", "program": "our DFT code", "energy_above_hull_meV_per_atom": 23, "magnetic_order": "antiferromagnetic", "kind_of_order_is_decided_in_this_method": false}, "notes_on_the_results": {"notes": ["The remaining notes are on the crystal's structure and ground state.", "The ground state's moments on protactinium are the spins alone, without the orbital moments that spin–orbit coupling brings. The real moments on protactinium, and their order, may be quite different, or they may vanish.", "The magnetic order is undecided, since the lowest states are too close to rank with confidence."]}, "run_times": {"this_property": ["Our DFT code, r²SCAN+rVV10 single point with Bader charges (18 atoms, 180 k-points, spin-polarised): 6.2 min on 16 vCPUs (Intel Xeon)."]}}